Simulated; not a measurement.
{"material": "amorphous Ge₂Nb₂O₉ on monolayer WSe₂", "family": "amorphous insulators on monolayer channels", "design": {"channel": "WSe2", "host": "Ge", "guest": "Nb", "share": 0.5, "nitrogen": 0}, "what": "one periodic stack of amorphous Ge₂Nb₂O₉ and monolayer WSe₂, with two interfaces", "formula": "Nb20W12Ge20H8O94Se24", "method": "A stack is periodic, with one perfect trigonal prismatic sheet of 12 formula units between the two faces of a film of the insulator. The film was melted and quenched alone by the learned potential PET-MAD, with every mass set to 25 u, and four hydrogens on each face, which extra anions balance (two H₂O in an oxide). Restraints kept it within 21 Å, the anions apart, and each hydrogen on an anion near its face. That potential, with D3's dispersion, laid the sheet on the film and set the stack's height. Then r²SCAN+rVV10 relaxed its atoms for up to about eight steps at Γ, and r²SCAN at one other k-point lined up the sheet and the film's middle by the potentials at their atoms. The insulator's edges are medians over 6 cells of the glass alone, which PET-MAD quenched and r²SCAN relaxed. They are from PBE0 with 1/ε∞ of exact exchange, in one snapshot of PET-MAD's zero-point and 300 K vibrations. The sheet is cut from the 2H crystal, as r²SCAN+rVV10 relaxes that. Its edges are the free sheet's in HSE06, each moved as spin–orbit coupling moves r²SCAN's. The code is our DFT code, but for the crystal, the spin–orbit shifts and the glass's ε∞, which are VASP's.", "check_against_measurements": {"summary": "This method failed its check, against 20 barriers for holes by photoemission on MoS₂ and WS₂ of one or more layers. A change of insulator was 1.31 eV off (root mean square), where 0.5 was allowed and predicting no change gives 1.28. The values were 1.0 eV off, and the worst, one each of TiO₂ and ZnO, 2.5 eV. Three changes of channel on silica were 0.95 eV off, against 0.57. Six conduction edges by internal photoemission were from 0.4 eV too low to 1.4 eV too high. These figures are from before hydrogen was tethered to the anions in the melt. The channel's gap, which the barrier for electrons subtracts, is unchecked, as are the density, the permittivity and the bonds.", "properties": {}}, "caveats": ["The barriers rest on the dipoles of the film's faces, which the potential and the assumed amount of hydrogen set, and the standard errors leave that out. The potential feels no long-range field, and nothing keeps a film unpolarised. So a stack's barriers are for the film's middle, between faces whose own can differ by 2 eV. An insulator that is grown on a sheet may meet it quite differently, and its screening of the sheet's gap isn't included.", "A stack has a gap if r²SCAN gives it over 0.3 eV at its one k-point. The others are averaged in, and the mean is unsound if they are the majority.", "By our own rule, a cell is partly crystallised if its cations' strongest Bragg peak is over half a perfect crystal's. Glassy ones have 0.15 to 0.4 of it, and some lie between.", "The hybrid's gaps of these glasses can miss those of real films by about 2 eV either way. Silica's is 9.9 eV against a measured 8.9 (Afanas'ev and Stesmans, 2000).", "The quick quench leaves defects in some films, such as molecules of water, or silicon with under four anions."], "this_stack": {"electron_barrier_ev": 0.147, "hole_barrier_ev": 4.318, "r2scan_gap_at_one_k_point_ev": 1.111}, "mean_of_all_stacks": {"electron_barrier_ev": -0.117, "hole_barrier_ev": 4.583, "percent_with_a_gap": 100.0}, "partly_crystallised": false, "strongest_bragg_peak_of_the_cations": 0.177, "closest_pair_across_without_hydrogen": {"atoms": "Se–O", "angstrom": 3.18}, "hydrogens_on_no_anion": 0, "oxygens_with_two_or_more_hydrogens": 0, "quench_ps": 15.3, "structure_from_learned_potential": {"lattice_angstrom": [[11.424, 0.0, 0.0], [-5.712, 9.894, 0.0], [0.0, 0.0, 27.39]], "sites_fractional": [["W", 0.1905, 0.6853, 0.0583], ["Se", 0.8576, 0.3529, 0.9966], ["Se", 0.8586, 0.3534, 0.1185], ["W", 0.3588, 0.0209, 0.0581], ["Se", 0.0253, 0.6862, 0.9971], ["Se", 0.0243, 0.6863, 0.1187], ["W", 0.1919, 0.187, 0.0573], ["Se", 0.8592, 0.8525, 0.9973], ["Se", 0.8592, 0.8538, 0.1175], ["W", 0.3574, 0.5192, 0.0576], ["Se", 0.0249, 0.1866, 0.9964], ["Se", 0.0246, 0.1868, 0.1176], ["W", 0.5248, 0.8525, 0.0581], ["Se", 0.1912, 0.5201, 0.9968], ["Se", 0.1906, 0.5185, 0.1187], ["W", 0.5251, 0.3539, 0.0579], ["Se", 0.1927, 0.0201, 0.9969], ["Se", 0.1925, 0.0207, 0.1181], ["W", 0.6907, 0.6859, 0.0576], ["Se", 0.3589, 0.3535, 0.9966], ["Se", 0.3579, 0.3533, 0.1181], ["W", 0.8582, 0.0201, 0.0572], ["Se", 0.524, 0.6861, 0.9971], ["Se", 0.5238, 0.6853, 0.1182], ["W", 0.692, 0.1869, 0.0579], ["Se", 0.3574, 0.8528, 0.9986], ["Se", 0.3581, 0.8533, 0.1189], ["W", 0.8582, 0.5195, 0.0577], ["Se", 0.5254, 0.1875, 0.9976], ["Se", 0.5255, 0.1873, 0.1188], ["W", 0.0263, 0.8534, 0.0577], ["Se", 0.6916, 0.5199, 0.9969], ["Se", 0.6919, 0.5205, 0.1185], ["W", 0.0246, 0.3534, 0.0573], ["Se", 0.6904, 0.0191, 0.9972], ["Se", 0.6921, 0.0196, 0.1185], ["O", 0.4497, 0.208, 0.4191], ["O", 0.9385, 0.006, 0.6242], ["Nb", 0.3139, 0.9274, 0.3025], ["O", 0.066, 0.7787, 0.5322], ["Nb", 0.9348, 0.1113, 0.4648], ["O", 0.6842, 0.3555, 0.7037], ["O", 0.7531, 0.2919, 0.8611], ["O", 0.7234, 0.8695, 0.7984], ["O", 0.301, 0.3239, 0.3961], ["Nb", 0.3144, 0.2644, 0.649], ["O", 0.0554, 0.0419, 0.2164], ["O", 0.6712, 0.0059, 0.5669], ["O", 0.2824, 0.9887, 0.4812], ["Ge", 0.9802, 0.3054, 0.2948], ["Nb", 0.6682, 0.0543, 0.3217], ["O", 0.3128, 0.4487, 0.3021], ["Ge", 0.1975, 0.9438, 0.5379], ["O", 0.1584, 0.19, 0.7045], ["O", 0.6385, 0.9157, 0.3708], ["Ge", 0.2048, 0.1057, 0.2506], ["Ge", 0.4218, 0.3945, 0.2783], ["Nb", 0.7376, 0.183, 0.5565], ["O", 0.2, 0.7661, 0.6474], ["O", 0.3178, 0.2743, 0.2352], ["O", 0.4164, 0.1767, 0.6778], ["O", 0.8471, 0.1425, 0.4111], ["O", 0.1105, 0.6642, 0.3859], ["O", 0.4871, 0.94, 0.6451], ["O", 0.6645, 0.68, 0.3199], ["Nb", 0.4085, 0.0279, 0.433], ["Ge", 0.7314, 0.9523, 0.7433], ["O", 0.8617, 0.9941, 0.5178], ["O", 0.823, 0.6287, 0.4846], ["O", 0.8232, 0.2112, 0.4934], ["Nb", 0.0363, 0.1335, 0.5695], ["O", 0.4376, 0.6489, 0.3701], ["Nb", 0.1785, 0.5987, 0.6777], ["O", 0.5942, 0.2181, 0.5501], ["O", 0.9592, 0.244, 0.6773], ["O", 0.7125, 0.3582, 0.4612], ["O", 0.6329, 0.1462, 0.3716], ["O", 0.0058, 0.7721, 0.8106], ["O", 0.078, 0.2295, 0.501], ["Nb", 0.0265, 0.0073, 0.6834], ["O", 0.9154, 0.2895, 0.7803], ["O", 0.9849, 0.9581, 0.8691], ["Nb", 0.9908, 0.0366, 0.3469], ["O", 0.5517, 0.5093, 0.2398], ["Ge", 0.5206, 0.807, 0.6559], ["O", 0.5077, 0.1651, 0.7777], ["O", 0.3178, 0.9726, 0.5816], ["O", 0.3561, 0.2965, 0.862], ["O", 0.6241, 0.4272, 0.616], ["O", 0.1204, 0.0402, 0.5462], ["O", 0.8162, 0.1001, 0.8732], ["Ge", 0.9644, 0.3493, 0.6307], ["O", 0.0105, 0.0455, 0.4163], ["O", 0.3685, 0.835, 0.4262], ["O", 0.4095, 0.8904, 0.8136], ["O", 0.6029, 0.758, 0.4989], ["O", 0.3464, 0.937, 0.7218], ["Nb", 0.9559, 0.6838, 0.7481], ["O", 0.4901, 0.3428, 0.3251], ["Nb", 0.7881, 0.4784, 0.6495], ["O", 0.3678, 0.6816, 0.6821], ["O", 0.8054, 0.2195, 0.2913], ["O", 0.4873, 0.0139, 0.9054], ["O", 0.1554, 0.2815, 0.7946], ["O", 0.696, 0.7855, 0.2182], ["Ge", 0.2305, 0.3956, 0.3596], ["O", 0.0363, 0.509, 0.8616], ["Nb", 0.8856, 0.4036, 0.8227], ["O", 0.0442, 0.2855, 0.2388], ["O", 0.1636, 0.2563, 0.609], ["O", 0.8713, 0.5795, 0.3372], ["O", 0.5799, 0.852, 0.2837], ["O", 0.5522, 0.4347, 0.5161], ["Nb", 0.2926, 0.6945, 0.383], ["Nb", 0.3001, 0.2477, 0.8033], ["Ge", 0.9527, 0.7322, 0.3059], ["O", 0.8074, 0.7662, 0.566], ["O", 0.2081, 0.9071, 0.8819], ["O", 0.8828, 0.3809, 0.3925], ["O", 0.0407, 0.4766, 0.3065], ["O", 0.6368, 0.0331, 0.7492], ["Ge", 0.892, 0.6855, 0.5439], ["Nb", 0.3231, 0.9476, 0.6516], ["O", 0.2968, 0.0241, 0.2463], ["Ge", 0.35, 0.8904, 0.872], ["O", 0.8344, 0.6234, 0.6918], ["O", 0.3207, 0.9907, 0.3633], ["O", 0.5713, 0.079, 0.4608], ["O", 0.1001, 0.6681, 0.7329], ["Nb", 0.8066, 0.9361, 0.8604], ["O", 0.9077, 0.0546, 0.7353], ["O", 0.0633, 0.2612, 0.3418], ["Ge", 0.4746, 0.0014, 0.7646], ["O", 0.6962, 0.8185, 0.9016], ["Ge", 0.6919, 0.6605, 0.258], ["O", 0.3724, 0.244, 0.5846], ["Ge", 0.6718, 0.4848, 0.4694], ["O", 0.4035, 0.4305, 0.6643], ["Ge", 0.5373, 0.3314, 0.5654], ["Ge", 0.1011, 0.9245, 0.8401], ["O", 0.5949, 0.4935, 0.4149], ["Nb", 0.6877, 0.8329, 0.5514], ["O", 0.9402, 0.8546, 0.3403], ["O", 0.1948, 0.4978, 0.3952], ["Ge", 0.5248, 0.2704, 0.7273], ["Ge", 0.4631, 0.3463, 0.3886], ["O", 0.935, 0.2367, 0.578], ["O", 0.4448, 0.3478, 0.757], ["O", 0.1567, 0.0996, 0.3123], ["Nb", 0.7459, 0.2329, 0.4289], ["O", 0.8772, 0.5708, 0.588], ["O", 0.8497, 0.03, 0.3137], ["O", 0.9799, 0.8602, 0.7233], ["O", 0.7896, 0.3044, 0.6148], ["O", 0.5111, 0.0269, 0.29], ["O", 0.1716, 0.0029, 0.6541], ["O", 0.2049, 0.0536, 0.8001], ["O", 0.5544, 0.7508, 0.6022], ["O", 0.2942, 0.7231, 0.8919], ["O", 0.3267, 0.7701, 0.3198], ["O", 0.1511, 0.4593, 0.7259], ["O", 0.1209, 0.8009, 0.2915], ["O", 0.8445, 0.5173, 0.7847], ["Ge", 0.9783, 0.5228, 0.3583], ["O", 0.856, 0.6906, 0.2516], ["Nb", 0.0437, 0.2768, 0.74], ["O", 0.6601, 0.8436, 0.6936], ["O", 0.1396, 0.4846, 0.6233], ["O", 0.9574, 0.4814, 0.6688], ["Ge", 0.5801, 0.7643, 0.3391], ["H", 0.7898, 0.8481, 0.2103], ["H", 0.6256, 0.8402, 0.2549], ["H", 0.0287, 0.1107, 0.2184], ["H", 0.1411, 0.3462, 0.2381], ["H", 0.3624, 0.699, 0.8852], ["H", 0.1249, 0.5843, 0.8702], ["H", 0.7817, 0.1643, 0.8733], ["H", 0.5419, 0.0958, 0.8867]]}, "structure_after_r2scan": {"lattice_angstrom": [[11.424, 0.0, 0.0], [-5.712, 9.894, 0.0], [0.0, 0.0, 27.39]], "sites_fractional": [["W", 0.2111, 0.7151, 0.0626], ["Se", 0.8783, 0.3823, 0.0012], ["Se", 0.8785, 0.3824, 0.1233], ["W", 0.3798, 0.0503, 0.0623], ["Se", 0.0458, 0.7157, 0.0011], ["Se", 0.0453, 0.7158, 0.1236], ["W", 0.2123, 0.2158, 0.0619], ["Se", 0.8795, 0.8824, 0.0012], ["Se", 0.8783, 0.8821, 0.1223], ["W", 0.3775, 0.5483, 0.0619], ["Se", 0.0453, 0.2157, 0.0008], ["Se", 0.0455, 0.2152, 0.1227], ["W", 0.5453, 0.8821, 0.062], ["Se", 0.2106, 0.5487, 0.0012], ["Se", 0.2114, 0.5481, 0.1233], ["W", 0.5456, 0.3827, 0.0622], ["Se", 0.2128, 0.0492, 0.001], ["Se", 0.2139, 0.05, 0.1228], ["W", 0.7107, 0.7152, 0.0617], ["Se", 0.3789, 0.3823, 0.0008], ["Se", 0.3786, 0.3827, 0.1229], ["W", 0.8784, 0.0493, 0.0618], ["Se", 0.5435, 0.7148, 0.0008], ["Se", 0.5434, 0.7145, 0.1225], ["W", 0.7119, 0.2157, 0.0623], ["Se", 0.3776, 0.8823, 0.0022], ["Se", 0.379, 0.8826, 0.1233], ["W", 0.879, 0.5496, 0.0623], ["Se", 0.546, 0.2164, 0.0012], ["Se", 0.5459, 0.2166, 0.1235], ["W", 0.0465, 0.8825, 0.0623], ["Se", 0.7122, 0.5491, 0.001], ["Se", 0.712, 0.5499, 0.123], ["W", 0.0447, 0.3819, 0.0622], ["Se", 0.7117, 0.0492, 0.001], ["Se", 0.7119, 0.0485, 0.1232], ["O", 0.5087, 0.2097, 0.4188], ["O", 0.9205, 0.9962, 0.6202], ["Nb", 0.3309, 0.9209, 0.3072], ["O", 0.0592, 0.7852, 0.5255], ["Nb", 0.9283, 0.1091, 0.4594], ["O", 0.6683, 0.3483, 0.6982], ["O", 0.7088, 0.2778, 0.8533], ["O", 0.7093, 0.8624, 0.7965], ["O", 0.3259, 0.3018, 0.3972], ["Nb", 0.296, 0.2666, 0.6482], ["O", 0.0643, 0.0232, 0.2234], ["O", 0.6634, 0.012, 0.561], ["O", 0.285, 0.9975, 0.4787], ["Ge", 0.9693, 0.2708, 0.303], ["Nb", 0.6835, 0.0379, 0.3293], ["O", 0.3466, 0.45, 0.3094], ["Ge", 0.189, 0.9499, 0.5338], ["O", 0.1351, 0.176, 0.6998], ["O", 0.717, 0.9109, 0.373], ["Ge", 0.219, 0.0962, 0.2543], ["Ge", 0.4389, 0.3848, 0.2795], ["Nb", 0.7108, 0.1839, 0.5457], ["O", 0.1868, 0.7578, 0.6424], ["O", 0.324, 0.2649, 0.2389], ["O", 0.3987, 0.1655, 0.669], ["O", 0.855, 0.167, 0.4023], ["O", 0.1141, 0.6325, 0.394], ["O", 0.4712, 0.929, 0.6417], ["O", 0.662, 0.6453, 0.3195], ["Nb", 0.4188, 0.0109, 0.4371], ["Ge", 0.709, 0.9385, 0.7412], ["O", 0.8545, 0.9924, 0.5126], ["O", 0.8205, 0.6123, 0.4845], ["O", 0.82, 0.1943, 0.4856], ["Nb", 0.0138, 0.1243, 0.5682], ["O", 0.4696, 0.6658, 0.3805], ["Nb", 0.1589, 0.5868, 0.672], ["O", 0.5517, 0.1909, 0.5577], ["O", 0.9323, 0.2323, 0.6692], ["O", 0.723, 0.3351, 0.4849], ["O", 0.6057, 0.0739, 0.3843], ["O", 0.0227, 0.7674, 0.8081], ["O", 0.0716, 0.2246, 0.4927], ["Nb", 0.006, 0.9904, 0.6815], ["O", 0.8842, 0.2833, 0.771], ["O", 0.9787, 0.9493, 0.8628], ["Nb", 0.9988, 0.029, 0.3436], ["O", 0.5632, 0.4927, 0.2382], ["Ge", 0.5038, 0.7954, 0.6527], ["O", 0.4926, 0.1607, 0.7714], ["O", 0.3014, 0.972, 0.5794], ["O", 0.345, 0.2997, 0.8484], ["O", 0.6131, 0.4301, 0.6125], ["O", 0.1097, 0.0434, 0.5423], ["O", 0.83, 0.1155, 0.8627], ["Ge", 0.9436, 0.341, 0.6223], ["O", 0.0001, 0.032, 0.4112], ["O", 0.3716, 0.8241, 0.4318], ["O", 0.3864, 0.8867, 0.812], ["O", 0.5881, 0.7674, 0.4944], ["O", 0.3297, 0.9286, 0.7184], ["Nb", 0.9452, 0.6781, 0.7476], ["O", 0.5096, 0.3259, 0.3236], ["Nb", 0.7777, 0.4808, 0.6465], ["O", 0.3489, 0.6682, 0.6762], ["O", 0.7922, 0.2173, 0.3067], ["O", 0.5013, 0.0311, 0.9005], ["O", 0.1228, 0.2658, 0.7873], ["O", 0.6997, 0.7774, 0.2247], ["Ge", 0.2523, 0.3775, 0.3632], ["O", 0.9927, 0.4779, 0.8622], ["Nb", 0.8487, 0.3853, 0.8185], ["O", 0.0313, 0.2719, 0.244], ["O", 0.1406, 0.2484, 0.6078], ["O", 0.8888, 0.5879, 0.3382], ["O", 0.5995, 0.8434, 0.2936], ["O", 0.5402, 0.4169, 0.513], ["Nb", 0.302, 0.6769, 0.3882], ["Nb", 0.2743, 0.2394, 0.7925], ["Ge", 0.9657, 0.7275, 0.3007], ["O", 0.7946, 0.7665, 0.5579], ["O", 0.2137, 0.9232, 0.8818], ["O", 0.8346, 0.3876, 0.3972], ["O", 0.0324, 0.4443, 0.3185], ["O", 0.6144, 0.0192, 0.746], ["Ge", 0.8876, 0.6904, 0.541], ["Nb", 0.3096, 0.9396, 0.6484], ["O", 0.3186, 0.0218, 0.2524], ["Ge", 0.3545, 0.902, 0.8736], ["O", 0.8239, 0.6206, 0.6906], ["O", 0.3329, 0.9882, 0.367], ["O", 0.5703, 0.0702, 0.4751], ["O", 0.0805, 0.6517, 0.727], ["Nb", 0.8065, 0.9401, 0.8563], ["O", 0.8833, 0.0461, 0.7298], ["O", 0.0863, 0.2506, 0.345], ["Ge", 0.4552, 0.9937, 0.7627], ["O", 0.6993, 0.8396, 0.9012], ["Ge", 0.7016, 0.6441, 0.2569], ["O", 0.3492, 0.2472, 0.5829], ["Ge", 0.6756, 0.4598, 0.4736], ["O", 0.385, 0.4357, 0.657], ["Ge", 0.5158, 0.3219, 0.5661], ["Ge", 0.103, 0.9223, 0.8376], ["O", 0.6206, 0.4757, 0.4151], ["Nb", 0.6758, 0.8375, 0.5467], ["O", 0.9313, 0.8486, 0.3273], ["O", 0.2243, 0.4834, 0.3996], ["Ge", 0.5061, 0.2575, 0.7193], ["Ge", 0.49, 0.3314, 0.3871], ["O", 0.9172, 0.229, 0.5696], ["O", 0.4102, 0.3281, 0.7414], ["O", 0.1718, 0.0855, 0.3172], ["Nb", 0.7313, 0.2212, 0.4291], ["O", 0.8771, 0.5903, 0.5898], ["O", 0.882, 0.0676, 0.3055], ["O", 0.9558, 0.8534, 0.7269], ["O", 0.7803, 0.3148, 0.601], ["O", 0.5239, 0.0086, 0.2963], ["O", 0.1429, 0.9751, 0.6539], ["O", 0.194, 0.0475, 0.7941], ["O", 0.5455, 0.7503, 0.598], ["O", 0.3038, 0.7409, 0.8972], ["O", 0.3285, 0.7531, 0.3266], ["O", 0.1297, 0.4432, 0.7176], ["O", 0.1356, 0.7969, 0.2933], ["O", 0.8255, 0.5169, 0.7835], ["Ge", 0.9716, 0.5099, 0.3633], ["O", 0.8641, 0.671, 0.2477], ["Nb", 0.0103, 0.2624, 0.7337], ["O", 0.6379, 0.8264, 0.6922], ["O", 0.1171, 0.4778, 0.6157], ["O", 0.9365, 0.4676, 0.6644], ["Ge", 0.6131, 0.7529, 0.3462], ["H", 0.7845, 0.8329, 0.2074], ["H", 0.6385, 0.8322, 0.2623], ["H", 0.0429, 0.0945, 0.2172], ["H", 0.0918, 0.3625, 0.2326], ["H", 0.3784, 0.7235, 0.8986], ["H", 0.0839, 0.5529, 0.8651], ["H", 0.7692, 0.14, 0.8784], ["H", 0.5435, 0.1165, 0.8825]]}, "definitions": "The barrier for holes is the channel's valence edge less the insulator's, and that for electrons is the insulator's conduction edge less the channel's. By our own rule, the glass's valence edge passes over one filled level for every 20 anions, which in oxides usually puts it 0.2 to 0.7 eV under the highest, and with nitrogen can put it further. Its conduction edge passes over up to as many empty levels that are spread over fewer than ten atoms.", "run_times": ["r²SCAN and HSE06 on the channel in our DFT code, 2 runs (3 to 12 atoms): 24 to 45 s each on 16 vCPUs (AMD EPYC, Intel Xeon).", "melt, quench and vibrations of the glass with PET-MAD, 6 runs (104 atoms): 2,745 to 3,048 s each on 4 vCPUs (AMD EPYC).", "r²SCAN relaxation of the glass in our DFT code, 6 runs (104 atoms): 294 to 513 s each on 16 vCPUs (AMD EPYC, Intel Xeon).", "levels of the glass in our DFT code, once with HSE06 and twice with dielectric-dependent PBE0, 6 runs (104 atoms): 344 to 801 s each on 16 vCPUs (AMD EPYC).", "melt and quench of the film with PET-MAD, 16 runs (142 atoms): 1,594 to 2,829 s each on 4 vCPUs (AMD EPYC).", "relaxation of the sheet on the film with PET-MAD and D3, 16 runs (178 atoms): 374 to 733 s each on 4 vCPUs (AMD EPYC).", "r²SCAN+rVV10 relaxation of the stack in our DFT code, 16 runs (178 atoms): 95 to 278 s each on 16 vCPUs (AMD EPYC, Intel Xeon)."]}